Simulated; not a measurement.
{"formula": "BaBi2O4", "space_group": "C2/m", "property": "surface energy and band edges", "of": {"face": "(0 0 1)", "termination": "O, with BaBi at 0.95 Å beneath it as cut"}, "method": {"name": "r²SCAN+rVV10 on a slab, with HSE06 for the band edges that are marked so", "program": "dft", "known_error": "In our tests on ten faces, ionisation energies were on average 0.4 eV off in HSE06 and 0.8 in r²SCAN, and up to 1.1 and 1.7 too low (MgO), and seven faces' affinities 0.3 and 0.4 eV off on average, and up to 0.9 and 1.2; the surface energy is untested."}, "notes": ["Layers, chains or molecules can stay where the learned potential left them, with forces under the limit, so the outer atoms' moves are unsure.", "The cut breaks 4.6 Ba–O (2.75 Å) bonds per nm², for the two new faces together.", "The slab is bare and stoichiometric. A learned potential (PET-OMat) chose its cut and starting positions, from which r²SCAN+rVV10 relaxed it, with its middle held. A reconstruction may have been missed.", "The remaining notes are on the crystal's structure and ground state.", "Without spin–orbit coupling, a wide gap in r²SCAN+rVV10 of an oxide of Bi is typically within about 10% of the measured edge of absorption.", "With spin–orbit coupling a gap in r²SCAN+rVV10 is usually too narrow, so it needn't be nearer the real one than the gap without."], "caution": "The crystal's structure or ground state is in some doubt; see the notes after the results.", "structure": {"cell": {"a": 19.614, "b": 4.425, "c": 6.076, "beta": 91.65}, "sites": [["Ba", "4i", 0.232, 0, 0.2672], ["Bi", "4i", 0.0993, 0, 0.8142], ["Bi", "4i", 0.4296, 0, 0.736], ["O", "4i", 0.0843, 0, 0.165], ["O", "4i", 0.2022, 0, 0.8403], ["O", "4i", 0.3367, 0, 0.5785], ["O", "4i", 0.4033, 0, 0.0739]], "relaxed_in": "r²SCAN+rVV10", "starting_structure": "a calculated one, made by putting other elements into a structure from the Materials Project or the Crystallography Open Database and relaxing it with the learned potential PET-OMat", "slab": {"atoms": 42, "thickness_A": 18.2, "surface_cell": {"a": 4.43, "b": 10.05, "gamma": 77.3}}}, "values": {"surface_energy_J_per_m2": 0.34, "ionisation_energy_eV": 4.89, "electron_affinity_eV": 1.84, "ionisation_energy_hse06_eV": 5.34, "electron_affinity_hse06_eV": 1.62, "gap_at_face_eV": 3.05, "tensile_surface_stress_averaged_over_directions_N_per_m": 0.1, "outer_atoms_move_out_from_slab_middle_A": {"O": -0.24}}, "ground_state": {"method": "r²SCAN+rVV10", "program": "dft", "energy_above_hull_meV_per_atom": 0, "magnetic_order": "none"}, "notes_on_the_results": {"notes": ["The values leave out spin–orbit coupling, which takes the crystal's gap from 3.05 to 2.89 eV, and can move both band edges.", "The remaining notes are on the crystal's structure and ground state.", "The crystal's relaxation moved far from the starting structure."]}, "run_times": {"this_property": ["The learned potential PET-OMat, first guess at the structure, which DFT may not use (14 atoms): 12 s on 4 vCPUs (AMD EPYC).", "The learned potential PET-OMat, screening and relaxations of candidate slabs, 3 runs (at most 128 atoms): from 63 s (1 face) to 3.5 min (14 faces) on 16 vCPUs, summing to 6.2 min.", "r²SCAN+rVV10 relaxation in a fixed cell, 6 runs (cell with vacuum): from 15 s (42 atoms, 12 k-points, 2 steps) to 45 s (42 atoms, 8 k-points, 9 steps) on 16 vCPUs, summing to 3.0 min.", "r²SCAN+rVV10 single point, 7 runs (cell with vacuum): from 8 s (28 atoms, 10 k-points) to 25 s (56 atoms, 10 k-points) on 16 vCPUs (AMD EPYC), summing to 1.8 min.", "r²SCAN+rVV10 single point, 5 runs: from 12 s (14 atoms, 40 k-points) to 26 s (28 atoms, 9 k-points, cell with vacuum) on 4 vCPUs (AMD EPYC), summing to 82 s.", "r²SCAN+rVV10 single point with band energies, 3 runs (cell with vacuum): from 35 s (42 atoms, 10 k-points, bands at 24 k-points) to 43 s (56 atoms, 10 k-points, bands at 24 k-points) on 16 vCPUs (AMD EPYC), summing to 1.9 min.", "r²SCAN+rVV10 single point with band energies, 2 runs (14 atoms, bands at 1 k-point): 8 s (25 k-points) and 8 s (35 k-points) on 4 vCPUs (AMD EPYC).", "HSE06 single point with band energies (14 atoms, 25 k-points, bands at 6 k-points): 21 s on 16 vCPUs (AMD EPYC).", "HSE06 single point, 3 runs (cell with vacuum): from 4.9 min (28 atoms, 6 k-points) to 32 min (42 atoms, 9 k-points) on 16 vCPUs (AMD EPYC), summing to 43 min.", "Together these used 15 vCPU-hours.", "These runs were for 3 cuts of its faces together."]}}